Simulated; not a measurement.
{"formula": "AlNSCl3", "space_group": "P2_1/c", "property": "spin–orbit splittings at the band edges", "method": {"name": "r²SCAN with spin–orbit coupling", "program": "dft", "known_error": "In our tests on 11 semiconductors with no atom heavier than tellurium, r²SCAN's split-off energies were typically 5% under the measured ones (in Carrier and Wei, arXiv:cond-mat/0403409), while its gaps are usually too narrow, and its spin splittings have had only one test against measurement (Sakano et al., arXiv:1205.3005)."}, "notes": ["The bands, and so the gap, were made self-consistent with spin–orbit coupling, with no atom moved.", "The crystal has an inversion, which with time reversal keeps every level twofold, so no band's spins are split.", "Coordinates of k are in the reciprocal axes of the conventional cell.", "The remaining notes are on the crystal's structure and ground state.", "In a crystal of molecules, the gap in r²SCAN+rVV10 was typically 35 to 45% narrower than by G₀W₀ in our tests."], "structure": {"cell": {"a": 7.264, "b": 9.389, "c": 9.314, "beta": 117.49}, "sites": [["Al", "4e", 0.2609, 0.1318, 0.1606], ["N", "4e", 0.3958, 0.0439, 0.0463], ["S", "4e", 0.3488, 0.5351, 0.3744], ["Cl", "4e", 0.0872, 0.5271, 0.7086], ["Cl", "4e", 0.1095, 0.18, 0.5439], ["Cl", "4e", 0.4524, 0.6726, 0.1277]], "relaxed_in": "r²SCAN+rVV10", "starting_structure": "a calculated one from the Materials Cloud three-dimensional crystals database, as copied in the data set Massive Atomic Diversity"}, "values": {"r²SCAN_gap_without_the_coupling_eV": 2.76, "r²SCAN_gap_with_the_coupling_eV": 2.75, "valence_top_at": "near k = (0.08, 0.21, 0.17)", "conduction_bottom_at": "zone-boundary point k = (0.5, 0.5, −0.5)", "valence_spin_splitting_meV": 0, "valence_spin_splitting_coefficient_α_eV_Å": 0, "conduction_spin_splitting_meV": 0, "conduction_spin_splitting_coefficient_α_eV_Å": 0}, "ground_state": {"method": "r²SCAN+rVV10", "program": "dft", "energy_above_hull_meV_per_atom": 180, "magnetic_order": "none"}, "notes_on_the_results": {"notes": ["Without the coupling, neither edge is a threefold level that lies clear of the other bands, so no split-off energy is given."]}, "run_times": {"this_property": ["r²SCAN single point (24 atoms, 20 k-points): 16 s on 4 vCPUs (Intel Xeon).", "r²SCAN single point (24 atoms, 72 k-points): 7 s on 16 vCPUs (AMD EPYC).", "r²SCAN single point with band energies, 2 runs (24 atoms, 20 k-points): 7 s (bands at 30 k-points) and 15 s (bands at 72 k-points) on 16 vCPUs.", "r²SCAN+SOC single point with band energies (24 atoms, 20 k-points, with a search for the band edges over many further k-points): 19 s on 16 vCPUs (AMD EPYC).", "Together these used 14 vCPU-minutes."]}}